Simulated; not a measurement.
{"formula": "GaAlAs2", "space_group": "R3m", "property": "Bader charges", "method": {"name": "r²SCAN, with Bader's analysis of the density", "program": "our DFT code", "known_error": "In our tests on over 100 crystals, our DFT code's and VASP's mean charges of an element differed by 0.01 e in the median, and by about 0.3 e at most, in perchlorates, where our DFT code's match a calculation with all the electrons."}, "notes": ["Sites are numbered by element in the order of the structure's list, and are given only where an element's atoms differ by 0.05 e or more.", "A Bader charge is not an oxidation state: in a salt it's usually smaller, and in an alloy it also counts how the atoms share the space.", "Our own script averages the atoms' charges, and gives any maximum of the density on a bond between two like atoms of a non-metal or metalloid to those atoms.", "The remaining notes are on the crystal's structure and ground state.", "The gap in r²SCAN is typically 20 to 30% too narrow, by our tests."], "structure": {"cell": {"a": 4.012, "c": 19.652}, "sites": [["Ga", "3a", 0, 0, 0], ["Al", "3a", 0, 0, 0.4995], ["As", "3a", 0, 0, 0.125], ["As", "3a", 0, 0, 0.6247]], "relaxed_in": "r²SCAN", "starting_structure": "a calculated one from the Materials Project"}, "values": {"mean_charges_e": {"Ga": 0.77, "Al": 2.08, "As": -1.43}, "charges_of_unlike_sites_e": {"As1": -1.76, "As2": -1.09}, "mean_basin_volumes_Å3": {"Ga": 16.6, "Al": 7.4, "As": 33.7}}, "ground_state": {"method": "r²SCAN", "program": "our DFT code", "energy_above_hull_meV_per_atom": 3, "magnetic_order": "none"}, "run_times": {"this_property": ["Our DFT code, r²SCAN single point with Bader charges (4 atoms, 500 k-points): 11 s on 4 vCPUs (Intel Xeon)."]}}